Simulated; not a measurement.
{"formula": "Pb2ZnFeO6", "space_group": "R3", "property": "relaxed structure and formation energy", "method": {"name": "r²SCAN+U (U = 2.5 eV on Fe)", "program": "dft", "known_error": "On oxides and halides with a U in our tests, it missed measured formation enthalpies by 0.03 eV per atom and volumes by 1% on average. Its competing phases and elements may have used any of our builds. Put on one zero, their energies agreed within 0.13 meV per atom in nine of ten, but about one magnetic run in fifty ended in another state."}, "notes": ["A learned potential took the relaxation's first steps, and DFT finished it. No distortion of lower symmetry was looked for, except any that an order of spins or orbitals brings, so the crystal may be unstable against one.", "The values with spin–orbit coupling rest on a further run, with no atom moved and the spins started along c. All the others leave it out. In our tests on four compounds of Pb, formation energies lay 0.12 eV per atom below measured enthalpies on average without the coupling, and 0.03 below with it.", "The hull is built from a list of measured and predicted phases of these elements, in the same method. Most of those were relaxed by a learned potential and then loosely by DFT, which in a few left the potential's cell as it was.", "The energies of the metals with a U, and of O₂, F₂ and Cl₂, each have a shift that is fitted to measured formation enthalpies.", "The states at the Fermi level are averaged over about 0.1 eV.", "A label such as Pb1 counts that element's sites, in the structure's order.", "The formation energy is relative to fcc Pb, hcp Zn, Fe's fitted energy and O₂'s fitted energy.", "Our list of phases has no other structure of this formula, so none was compared.", "r²SCAN+U can choose the wrong magnetic order, or give one to a crystal that really has none."], "caution": "Some of these results are doubtful; see the notes after them.", "structure": {"cell": {"a": 5.467, "c": 14.397}, "sites": [["Pb", "3a", 0, 0, 0], ["Pb", "3a", 0, 0, 0.4905], ["Zn", "3a", 0, 0, 0.22], ["Fe", "3a", 0, 0, 0.7111], ["O", "9b", 0.0483, 0.3596, 0.2802], ["O", "9b", 0.0671, 0.7226, 0.7757]], "relaxed_in": "r²SCAN+U (U = 2.5 eV on Fe)", "before_relaxation": {"source": "a calculated one from the Alexandria database", "space_group": "R3", "cell": {"a": 5.536, "c": 14.685}, "sites": [["Pb", "3a", 0, 0, 0], ["Pb", "3a", 0, 0, 0.4897], ["Zn", "3a", 0, 0, 0.2197], ["Fe", "3a", 0, 0, 0.7076], ["O", "9b", 0.0492, 0.3615, 0.2785], ["O", "9b", 0.0637, 0.7213, 0.773]]}}, "values": {"formation_energy_eV_per_atom": -1.31, "energy_above_hull_meV_per_atom": 75, "band_gap_eV": 0.0, "states_at_fermi_level_per_eV_per_atom": 0.08, "unenhanced_sommerfeld_coefficient_mJ_per_K2_per_mol_of_atoms": 0.2, "density_g_per_cm3": 8.44, "volume_Å3_per_atom": 12.42, "magnetic_order": "antiferromagnetic", "kind_of_order_is_decided_in_this_method": true, "net_moment_μB_per_formula_unit": 0.0, "formation_energy_with_spin_orbit_eV_per_atom": -1.257, "band_gap_with_spin_orbit_eV": 0.0, "states_at_fermi_level_with_spin_orbit_per_eV_per_atom": 0.08, "dimensions_of_bonding": 3, "is_polar": true, "nearest_neighbours_Å": {"Fe–O": 1.96, "Zn–O": 2.04, "Pb–O": 2.16}, "neighbours": {"Pb1": "6 O (3 at 2.16 and 3 at 2.26 Å) [PbO₆ octahedron, angles 77 to 108°]", "Pb2": "6 O (3 at 2.27 and 3 at 2.40 Å) [PbO₆ octahedron, angles 72 to 111°]", "Zn": "6 O (3 at 2.04 and 3 at 2.28 Å) [ZnO₆ octahedron, uneven bonds, angles 76 to 103°]", "Fe": "6 O (3 at 1.96 and 3 at 2.15 Å) [FeO₆ octahedron, angles 82 to 99°]", "O1": "1 Zn at 2.04 Å, 1 Fe at 2.15 Å and 2 Pb at 2.16 and 2.40 Å", "O2": "1 Fe at 1.96 Å, 2 Pb at 2.26 and 2.27 Å and 1 Zn at 2.28 Å"}, "shortest_distances_of_other_pairs_Å": {"Pb–Zn": 3.17, "Pb–Fe": 3.18, "Pb–Pb": 3.88, "Zn–Fe": 3.89}, "lowest_mixture_of_other_formulas": [{"formula": "PbO2", "space_group": "P4_2/mnm", "share_of_atoms": 0.375, "formation_energy_eV_per_atom": -1.063, "structure_is_from": "the Materials Project"}, {"formula": "ZnFe2O4", "space_group": "Fd-3m", "share_of_atoms": 0.35, "formation_energy_eV_per_atom": -1.705, "structure_is_from": "the Materials Project"}, {"formula": "Pb3O4", "space_group": "P4_2/mbc", "share_of_atoms": 0.175, "formation_energy_eV_per_atom": -1.251, "structure_is_from": "the Materials Project"}, {"formula": "ZnO", "space_group": "P6_3mc", "share_of_atoms": 0.1, "formation_energy_eV_per_atom": -1.71, "structure_is_from": "the Materials Project"}], "energy_above_that_mixture_meV_per_atom": 75}, "notes_on_the_results": {"notes": ["Through its 6 O, Pb1 shares a face with 1 Zn, edges with 3 Fe, and corners with 6 Pb (Pb–O–Pb 118 to 125°) and 3 Zn. Through its 6 O, Pb2 shares a face with 1 Fe, edges with 3 Zn, and corners with 6 Pb (Pb–O–Pb 118 to 125°) and 3 Fe. Through its 6 O, Zn shares a face with 1 Pb, edges with 3 Pb, and corners with 3 Pb and 6 Fe. Through its 6 O, Fe shares a face with 1 Pb, edges with 3 Pb, and corners with 3 Pb and 6 Zn.", "Occupations of the d shells' natural orbitals, out of 1 for each spin, with U = 2.5 eV on Fe: Fe, majority 1.00 × 3, 0.99 × 2 and minority 0.25 × 2, 0.11 × 2, 0.08.", "The electrons with a U may settle in several states, and this is the lowest that a search found in this cell.", "It has no gap, as the valence and conduction bands overlap, by at least 0.21 eV.", "With spin–orbit coupling it has no gap, as the valence and conduction bands overlap by at least 0.22 eV. Without it there is none, as they overlap by at least 0.21 eV. The two overlaps come from different k-points, so a change in them needn't all be the coupling's.", "The crystal comes out as a metal with its U, which suits insulators: a U favours moments, and an order of charges or orbitals that would open a gap can be missed."]}, "run_times": {"relaxation_and_ground_state": ["The learned potential PET-OMat, first guess at the structure, which DFT may not use (10 atoms): 7 s on 4 vCPUs (Intel Xeon).", "r²SCAN+U single point, 9 runs: from 16 s (10 atoms, 162 k-points, light settings) to 36 s (10 atoms, 200 k-points, spin-polarised, light settings) on 4 vCPUs (Intel Xeon), summing to 3.6 min.", "r²SCAN+U single point, 7 runs (spin-polarised): from 14 s (20 atoms, 81 k-points, light settings) to 48 s (20 atoms, 392 k-points) on 16 vCPUs (Intel Xeon), summing to 2.9 min.", "r²SCAN+U search for the lowest filling of the orbitals, 2 runs (spin-polarised, light settings): 21 s (10 atoms, 25 k-points) and 30 s (20 atoms, 16 k-points) on 4 vCPUs (Intel Xeon).", "r²SCAN+U relaxation (10 atoms, 7×7×7 k-mesh, spin-polarised, 8 steps): 32 s on 16 vCPUs (Intel Xeon).", "r²SCAN+U single point with band energies, 2 runs (20 atoms, 392 k-points, spin-polarised): 23 s (bands at 18 k-points) and 98 s (bands at 148 k-points) on 16 vCPUs.", "r²SCAN+U single point with density of states (20 atoms, 81 k-points, 648-point k-mesh for the density of states, spin-polarised): 1.7 min on 16 vCPUs (Intel Xeon).", "r²SCAN+U+SOC single point with density of states (20 atoms, 81 k-points, 648-point k-mesh for the density of states): 5.3 min on 16 vCPUs (AMD EPYC).", "r²SCAN+U+SOC single point with band energies (20 atoms, 81 k-points, bands at 11 k-points): 22 s on 16 vCPUs (AMD EPYC).", "Together these used 3.7 vCPU-hours."]}}